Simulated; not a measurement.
{"formula": "Cs2KMoF6", "space_group": "Fm-3m", "property": "infrared spectrum", "method": {"name": "r²SCAN+U (U = 2.7 eV on Mo), from the harmonic vibrations at Γ and the Born charges, with those charges from Berry phases, and with the electronic permittivity in HSE06", "program": "dft", "known_error": "In our tests of r²SCAN on 200 measured infrared and Raman lines of 41 crystals, half of the frequencies were within 1.6% and nine in ten within 7%, soft ones worst, but no intensity was compared with a measurement; none of those tests was on a magnet."}, "notes": ["In our tests HSE06's electronic permittivity was 5% below the measured one in MnO, and 7 to 25% below PBEsol+U's in four oxides.", "By symmetry, the optical modes are A1g + Eg + 2T2g, seen in Raman spectra alone; 4T1u, seen in infrared spectra alone; and T1g + T2u, seen in neither.", "Only a few kinds of bond are examined in naming a mode's motion, so it may also stretch others.", "The lines are at their harmonic, transverse frequencies. Stability away from Γ wasn't calculated. Intensities are areas, averaged over directions and for a mole of the formula as it's written. A relative one has the largest as 100, and is null where symmetry forbids the line. Only the main shares of the kinetic energy are given.", "The remaining notes are on the crystal's structure and ground state.", "The gap in r²SCAN+U may be too narrow, but a U on Mo or W can also open a gap in a crystal that is really a metal.", "r²SCAN+U can choose the wrong magnetic order, or give one to a crystal that really has none."], "caution": "The crystal's structure or ground state is in some doubt; see the notes after the results.", "values": {"infrared_active_lines": 4, "strongest_line_cm-1": 459, "its_intensity_km_per_mol": 1341, "total_intensity_km_per_mol": 1881, "highest_polar_longitudinal_frequency_cm-1": 516, "lines": [{"frequency_cm-1": 40, "symmetry": "T1g", "relative_intensity": null, "raman_active": false, "kinetic_energy": "F 100%", "motion": "turns MoF₆ groups"}, {"frequency_cm-1": 58, "symmetry": "T2g", "relative_intensity": null, "raman_active": true, "kinetic_energy": "Cs 100%"}, {"frequency_cm-1": 70, "symmetry": "T1u", "relative_intensity": 14, "raman_active": false, "kinetic_energy": "Cs 48%, F 26%, Mo 20%"}, {"frequency_cm-1": 159, "symmetry": "T2u", "relative_intensity": null, "raman_active": false, "kinetic_energy": "F 100%", "motion": "bends MoF₆ groups"}, {"frequency_cm-1": 164, "symmetry": "T1u", "relative_intensity": 24, "raman_active": false, "kinetic_energy": "K 68%, F 32%"}, {"frequency_cm-1": 165, "symmetry": "T2g", "relative_intensity": null, "raman_active": true, "kinetic_energy": "F 100%", "motion": "bends MoF₆ groups"}, {"frequency_cm-1": 225, "symmetry": "T1u", "relative_intensity": 2, "raman_active": false, "kinetic_energy": "F 48%, Mo 33%, K 19%", "motion": "bends MoF₆ groups"}, {"frequency_cm-1": 443, "symmetry": "Eg", "relative_intensity": null, "raman_active": true, "kinetic_energy": "F 100%", "motion": "stretches Mo–F antisymmetrically"}, {"frequency_cm-1": 459, "symmetry": "T1u", "relative_intensity": 100, "raman_active": false, "kinetic_energy": "F 71%, Mo 28%", "motion": "stretches Mo–F antisymmetrically"}, {"frequency_cm-1": 524, "symmetry": "A1g", "relative_intensity": null, "raman_active": true, "kinetic_energy": "F 100%", "motion": "stretches Mo–F symmetrically"}]}, "structure": {"cell": {"a": 9.219}, "sites": [["Cs", "8c", 0.25, 0.25, 0.25], ["K", "4a", 0, 0, 0], ["Mo", "4b", 0.5, 0.5, 0.5], ["F", "24e", 0.2758, 0, 0]], "relaxed_in": "r²SCAN+U (U = 2.7 eV on Mo)", "starting_structure": "a calculated one from the Materials Project"}, "ground_state": {"method": "r²SCAN+U", "program": "dft", "energy_above_hull_meV_per_atom": 0, "magnetic_order": "ferromagnetic", "kind_of_order_is_decided_in_this_method": false}, "notes_on_the_results": {"notes": ["The Born charges, as means over directions and each element's atoms, are 1.33 for Cs, 1.30 for K, 2.98 for Mo and −1.16 for F. A line's dipole needn't follow from the mean Born charges, since their principal values run from −1.77 to −0.85 for F. A flat surface's strongest phonon polariton, at which the permittivity is −1, lies at 498 cm⁻¹.", "The remaining notes are on the crystal's structure and ground state.", "The magnetic order is undecided, since the lowest states are too close to rank with confidence.", "The gap depends on the order: in r²SCAN+U and on the same k-points, another state, with opposed spins and no net moment, has a gap that is 0.09 eV wider."]}, "run_times": {"this_property": ["r²SCAN+U finite-difference Γ-point phonons with their ground state (10 atoms, 4×4×4 k-mesh, spin-polarised): 30 s on 16 vCPUs (AMD EPYC).", "r²SCAN+U single point with Berry-phase polarisation, 7 runs (10 atoms, 4×4×4 k-mesh, spin-polarised): 10 to 20 s each on 4 vCPUs (AMD EPYC), summing to 1.7 min.", "HSE06 single point (10 atoms, 16 k-points, spin-polarised): 10 s on 16 vCPUs (AMD EPYC).", "HSE06 DFPT permittivity and Born charges with their ground state (10 atoms, 16 k-points, further k-points of its own for the field's response, spin-polarised): 85 s on 16 vCPUs (AMD EPYC).", "Together these used 40 vCPU-minutes."]}}